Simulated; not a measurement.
{"formula": "Zn2Ni11O13", "space_group": "Immm", "property": "surface energy and band edges", "of": {"face": "(0 1 1)", "terminations": ["half a plane of Zn, with O at 0.16 Å, Ni at 0.32 Å, O at 0.48 Å, Ni at 0.64 Å, O at 0.80 Å, Ni at 0.96 Å, O at 1.12 Å and Zn at 1.28 Å beneath it as cut", "half a plane of Zn, with O at 0.16 Å, Ni at 0.32 Å, O at 0.48 Å, Ni at 0.64 Å, O at 0.80 Å, Ni at 0.96 Å, O at 1.12 Å and Ni at 1.28 Å beneath it as cut"]}, "method": {"name": "r²SCAN+U (U = 2.4 eV on Ni) on a slab", "program": "dft", "known_error": "Magnets with a gap are untested, and on ten faces of other crystals ionisation energies were on average 0.8 eV too low in r²SCAN and 0.4 eV off in HSE06, and up to 1.7 and 1.1 too low. No slab in those tests had a U."}, "notes": ["The slab was started in the crystal's magnetic order, and no other was tried at the face.", "The band edges are the crystal's own, and leave out the face's states in the gap, which either side may hold.", "The moments are sizes, for each element's outermost atoms, however deep those lie. Each is within a sphere whose radius is about 0.4 of its atom's shortest bond, so a change in that bond at the face changes the value by that alone.", "The cut leaves half of one plane on each side, and a face that ends in a whole plane can have very different values.", "The slab's two sides differ, so its energy and stress are their means, and any pair of numbers is in the order of the terminations.", "With a U, the d or f electrons at a face may have several states, and no other was sought.", "The slab is bare and stoichiometric. A learned potential (PET-OMat) chose its cut and starting positions, from which r²SCAN+U relaxed it, with its middle held. A reconstruction may have been missed.", "The remaining notes are on the crystal's structure and ground state.", "In our tests on oxides of divalent Mn or Ni, the gap in r²SCAN with a U was mostly too narrow, by up to 1.8 eV.", "r²SCAN+U can choose the wrong magnetic order, or give one to a crystal that really has none."], "values": {"mean_surface_energy_J_per_m2": 1.28, "ionisation_energy_eV": [5.28, 5.3], "electron_affinity_eV": [2.17, 2.19], "filled_surface_states_above_valence_top_eV": 0.45, "empty_surface_states_below_conduction_bottom_eV": 0.73, "mean_tensile_surface_stress_averaged_over_directions_N_per_m": 2.5, "outer_atoms_move_out_from_slab_middle_A": [{"Zn": -0.09}, {"Zn": -0.08}], "moment_within_spheres_of_topmost_atoms_μB": [{"Ni": 1.64}, {"Ni": 1.64}], "their_moment_within_spheres_in_the_crystal_μB": [{"Ni": 1.67}, {"Ni": 1.67}]}, "structure": {"cell": {"a": 2.967, "b": 4.193, "c": 38.604}, "sites": [["Zn", "4i", 0, 0, 0.1537], ["Ni", "2a", 0, 0, 0], ["Ni", "4i", 0, 0, 0.0764], ["Ni", "4i", 0, 0, 0.231], ["Ni", "4i", 0, 0, 0.3076], ["Ni", "4i", 0, 0, 0.3851], ["Ni", "4i", 0, 0, 0.4617], ["O", "2d", 0.5, 0, 0.5], ["O", "4j", 0.5, 0, 0.0382], ["O", "4j", 0.5, 0, 0.1144], ["O", "4j", 0.5, 0, 0.193], ["O", "4j", 0.5, 0, 0.2694], ["O", "4j", 0.5, 0, 0.3463], ["O", "4j", 0.5, 0, 0.4234]], "relaxed_in": "r²SCAN+U (U = 2.4 eV on Ni)", "starting_structure": "a calculated one from the Materials Project", "slab": {"atoms": 260, "thickness_A": 20.8, "surface_cell": {"a": 5.93, "b": 19.47, "gamma": 85.6}}}, "ground_state": {"method": "r²SCAN+U", "program": "dft", "energy_above_hull_meV_per_atom": 18, "magnetic_order": "antiferromagnetic"}, "notes_on_the_results": {"notes": ["HSE06 wasn't run on this slab, and so gives no band edges, but it gives the crystal a gap of 4.14 eV.", "The cut breaks 19.1 Ni–O (2.10 Å) and 6.9 Zn–O (2.10 to 2.12 Å) bonds per nm², for the two new faces together.", "Another cut of this face gives 1.26 J/m², as the mean of its two sides.", "Another cut of this face gives 1.31 J/m²."]}, "run_times": {"this_property": ["The learned potential PET-OMat, first guess at the structure, which DFT may not use (52 atoms): 11 s on 4 vCPUs (AMD EPYC).", "The learned potential PET-OMat, screening and relaxations of candidate slabs, 4 runs: from 12 s (at most 96 atoms) to 5.0 min (at most 173 atoms, 6 faces) on 16 vCPUs (AMD EPYC), summing to 8.4 min.", "r²SCAN+U single point, 8 runs (260 atoms, spin-polarised, cell with vacuum): from 11 min (8 k-points) to 2.5 h (30 k-points) on 32 vCPUs (Intel Xeon), summing to 5.8 h.", "r²SCAN+U single point (52 atoms, 48 k-points, spin-polarised): 1.9 min on 4 vCPUs (AMD EPYC 9R45).", "r²SCAN+U single point, 10 runs (spin-polarised): from 39 s (52 atoms, 28 k-points) to 33 min (260 atoms, 4 k-points, cell with vacuum) on 16 vCPUs, summing to 1.9 h.", "r²SCAN+U relaxation in a fixed cell, 7 runs (3 k-points, spin-polarised, cell with vacuum): from 4.7 min (156 atoms, 5 steps) to 17 min (260 atoms, 5 steps) on 16 vCPUs, summing to 75 min.", "r²SCAN+U relaxation in a fixed cell (260 atoms, 8 k-points, spin-polarised, cell with vacuum, 6 steps): 15 min on 32 vCPUs (Intel Xeon).", "r²SCAN+U single point with band energies, 3 runs (260 atoms, 8 k-points, bands at 14 k-points, spin-polarised, cell with vacuum): 25 to 42 min each on 32 vCPUs (Intel Xeon), summing to 95 min.", "r²SCAN+U single point with band energies, 2 runs (spin-polarised): 28 s (52 atoms, 20 k-points, bands at 1 k-point) and 35 min (260 atoms, 10 k-points, bands at 14 k-points, cell with vacuum) on 16 vCPUs (Intel Xeon).", "HSE06 single point with band energies (52 atoms, 15 k-points, bands at 6 k-points, spin-polarised): 2.2 min on 32 vCPUs (Intel Xeon).", "Together these used 307 vCPU-hours.", "These runs were for 6 cuts of its faces together."]}}